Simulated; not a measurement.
{"formula": "CaPd4Zn8", "space_group": "I4/mmm", "property": "Bader charges", "method": {"name": "r²SCAN, with Bader's analysis of the density", "program": "our DFT code", "known_error": "In our tests on over 100 crystals, our DFT code's and VASP's mean charges of an element differed by 0.01 e in the median, and by about 0.3 e at most, in perchlorates, where our DFT code's match a calculation with all the electrons."}, "notes": ["A Bader charge is not an oxidation state: in a salt it's usually smaller, and in an alloy it also counts how the atoms share the space.", "Our own script averages the atoms' charges, and gives any maximum of the density on a bond between two like atoms of a non-metal or metalloid to those atoms.", "Electrons between the atoms, as in an electride, count as an atom's unless the density has a maximum there."], "values": {"mean_charges_e": {"Ca": 1.42, "Pd": -0.71, "Zn": 0.18}, "mean_basin_volumes_Å3": {"Ca": 13.5, "Pd": 18.7, "Zn": 14.6}}, "structure": {"cell": {"a": 8.679, "c": 5.455}, "sites": [["Ca", "2a", 0, 0, 0], ["Pd", "8f", 0.25, 0.25, 0.25], ["Zn", "8i", 0.3462, 0, 0], ["Zn", "8j", 0.2792, 0.5, 0]], "relaxed_in": "r²SCAN", "starting_structure": "a calculated one from the Alexandria database"}, "ground_state": {"method": "r²SCAN", "program": "our DFT code", "energy_above_hull_meV_per_atom": 43, "magnetic_order": "none"}, "run_times": {"this_property": ["Our DFT code, r²SCAN single point with Bader charges (13 atoms, 500 k-points): 41 s on 4 vCPUs (AMD EPYC)."]}}